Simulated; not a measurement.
{"formula": "La4SbAs3", "space_group": "Pmmm", "property": "band gap", "method": {"name": "HSE06, without phonons or spin–orbit coupling, but for the values that name the coupling", "program": "dft", "known_error": "In our tests HSE06 closed several narrow gaps, of up to 0.3 eV, and an optical one of 0.75 eV. A zero can also be false where the real crystal has a lower symmetry."}, "caution": "The crystal's structure or ground state is in some doubt; see the notes after the results.", "structure": {"cell": {"a": 4.42, "b": 6.279, "c": 8.875}, "sites": [["La", "1a", 0, 0, 0], ["La", "1c", 0, 0, 0.5], ["La", "2t", 0.5, 0.5, 0.262], ["Sb", "1e", 0, 0.5, 0], ["As", "1g", 0, 0.5, 0.5], ["As", "2s", 0.5, 0, 0.2522]], "relaxed_in": "r²SCAN+rVV10", "starting_structure": "a calculated one from the Alexandria database"}, "values": {"band_gap_eV": 0.0, "band_gap_with_spin_orbit_eV": 0.0}, "ground_state": {"method": "r²SCAN+rVV10", "program": "dft", "energy_above_hull_meV_per_atom": 25, "band_gap_eV": 0.0, "band_gap_with_spin_orbit_eV": 0.0, "magnetic_order": "none"}, "notes_on_the_results": {"notes": ["The valence and conduction bands overlap, by at least 0.13 eV.", "When HSE06 is made self-consistent with spin–orbit coupling, any gap is still under 0.05 eV.", "The remaining notes are on the crystal's structure and ground state.", "The ground state's bands, in r²SCAN+rVV10, touch or overlap only slightly, and that functional can close a real gap."]}, "run_times": {"this_property": ["HSE06 single point with band energies (8 atoms, 90 k-points, bands at 6 k-points): 32 s on 16 vCPUs (AMD EPYC).", "HSE06+SOC single point with band energies (8 atoms, 90 k-points, bands at 1 k-point): 2.1 min on 32 vCPUs (AMD EPYC).", "Together these used 75 vCPU-minutes."]}}